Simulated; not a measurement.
{"formula": "Ba3Ga4Sn7", "space_group": "C2/m", "property": "relaxed structure and formation energy", "method": {"name": "r²SCAN", "program": "dft", "known_error": "On alloys and other crystals with few anions or none in our tests, it missed measured formation enthalpies by 0.05 eV per atom and volumes by 1.5% on average. Its competing phases and elements may have used any of our builds. Put on one zero, their energies agreed within 0.13 meV per atom in nine of ten, but about one magnetic run in fifty ended in another state."}, "notes": ["A learned potential took the relaxation's first steps, and DFT finished it. No distortion of lower symmetry was looked for, except any that an order of spins or orbitals brings, so the crystal may be unstable against one.", "The values with spin–orbit coupling rest on a further run, with no atom moved. All the others leave it out.", "The hull is built from a list of measured and predicted phases of these elements, in the same method. Most of those were relaxed by a learned potential and then loosely by DFT, which in a few left the potential's cell as it was.", "The states at the Fermi level are averaged over about 0.1 eV.", "A label such as Ba1 counts that element's sites, in the structure's order.", "The formation energy is relative to bcc Ba, α-Ga and grey Sn.", "Our list of phases has no other structure of this formula, so none was compared.", "r²SCAN puts grey tin, the reference for Sn, about 0.1 eV per atom too far below white tin, the metal (against the real difference in Mehl et al., arXiv:2010.07168). So a metal's formation energy can be about 0.1 eV too high for each Sn atom, as our fit to measured intermetallics also finds, with a wide scatter. That changes its energy above the hull only where elemental Sn is a competing phase."], "structure": {"cell": {"a": 18.579, "b": 4.896, "c": 10.567, "beta": 124.16}, "sites": [["Ba", "2a", 0, 0, 0], ["Ba", "4i", 0.3194, 0, 0.3106], ["Ga", "4i", 0.1483, 0, 0.8781], ["Ga", "4i", 0.3313, 0, 0.702], ["Sn", "2c", 0, 0, 0.5], ["Sn", "4i", 0.1562, 0, 0.4188], ["Sn", "4i", 0.3308, 0, 0.9644], ["Sn", "4i", 0.4922, 0, 0.7206]], "relaxed_in": "r²SCAN", "before_relaxation": {"source": "a calculated one from the Alexandria database", "space_group": "C2/m", "cell": {"a": 18.468, "b": 5.05, "c": 10.63, "beta": 124.89}, "sites": [["Ba", "2a", 0, 0, 0], ["Ba", "4i", 0.316, 0, 0.3085], ["Ga", "4i", 0.1445, 0, 0.8738], ["Ga", "4i", 0.3334, 0, 0.7031], ["Sn", "2c", 0, 0, 0.5], ["Sn", "4i", 0.1553, 0, 0.4181], ["Sn", "4i", 0.3315, 0, 0.9664], ["Sn", "4i", 0.4934, 0, 0.7147]]}}, "values": {"formation_energy_eV_per_atom": -0.384, "energy_above_hull_meV_per_atom": 96, "cohesive_energy_eV_per_atom": 3.26, "band_gap_eV": 0.0, "states_at_fermi_level_per_eV_per_atom": 0.33, "unenhanced_sommerfeld_coefficient_mJ_per_K2_per_mol_of_atoms": 0.79, "density_g_per_cm3": 6.36, "volume_Å3_per_atom": 28.4, "magnetic_order": "none", "formation_energy_with_spin_orbit_eV_per_atom": -0.384, "band_gap_with_spin_orbit_eV": 0.0, "states_at_fermi_level_with_spin_orbit_per_eV_per_atom": 0.34, "dimensions_of_bonding": 3, "is_polar": false, "nearest_neighbours_Å": {"Ga–Sn": 2.78, "Ba–Ga": 3.42}, "neighbours": {"Ba1": "6 Ga (2 at 3.64 and 4 at 3.83 Å) and 10 Sn (2 at 3.69, 4 at 3.77 and 4 at 3.83 Å)", "Ba2": "5 Ga (2 at 3.42, 2 at 3.66 and 1 at 3.83 Å) and 10 Sn at 3.59 to 3.79 Å", "Ga1": "6 Sn (3 at 2.86 to 2.98 and 3 at 3.35 to 3.43 Å) and 4 Ba (2 at 3.42, 1 at 3.64 and 1 at 3.83 Å)", "Ga2": "5 Sn at 2.78 to 2.93 Å and 4 Ba (2 at 3.66 and 2 at 3.83 Å)", "Sn1": "2 Ga at 3.35 Å, 6 Sn (4 at 3.44 and 2 at 3.46 Å) and 4 Ba at 3.70 Å [cuboctahedron]", "Sn2": "3 Ga (2 at 2.83 and 1 at 2.93 Å), 5 Sn (2 at 3.35, 1 at 3.46 and 2 at 3.79 Å) and 4 Ba (2 at 3.59, 1 at 3.69 and 1 at 3.79 Å)", "Sn3": "4 Ga (1 at 2.78, 2 at 2.86 and 1 at 2.98 Å), 1 Sn at 3.10 Å and 5 Ba (2 at 3.62, 1 at 3.78 and 2 at 3.83 Å)", "Sn4": "3 Ga (1 at 2.88 and 2 at 3.43 Å), 5 Sn (1 at 3.10, 2 at 3.35 and 2 at 3.44 Å) and 4 Ba (1 at 3.67, 1 at 3.70 and 2 at 3.77 Å)"}, "shortest_distances_of_other_pairs_Å": {"Ga–Ga": 4.0}, "lowest_mixture_of_other_formulas": [{"formula": "BaSn2", "space_group": "P-3m1", "share_of_atoms": 0.429, "formation_energy_eV_per_atom": -0.696, "structure_is_from": "the Materials Project"}, {"formula": "BaGa4", "space_group": "I4/mmm", "share_of_atoms": 0.357, "formation_energy_eV_per_atom": -0.509, "structure_is_from": "the Materials Project"}, {"formula": "Sn", "share_of_atoms": 0.214}], "energy_above_that_mixture_meV_per_atom": 96}, "notes_on_the_results": {"notes": ["No moments survive from a start with parallel spins."]}, "run_times": {"relaxation_and_ground_state": ["The learned potential PET-MAD, first guess at the structure, which DFT may not use (14 atoms): 10 s on 4 vCPUs (Intel Xeon).", "r²SCAN single point, 2 runs (14 atoms): 18 s (96 k-points, light settings) and 26 s (36 k-points, spin-polarised) on 4 vCPUs (AMD EPYC).", "r²SCAN single point, 2 runs (14 atoms): 11 s (96 k-points, spin-polarised, light settings) and 14 s (240 k-points) on 16 vCPUs (AMD EPYC).", "r²SCAN relaxation (14 atoms, 120 k-points, 7 steps): 26 s on 16 vCPUs (AMD EPYC).", "r²SCAN single point with band energies (14 atoms, 135 k-points, bands at 180 k-points): 26 s on 16 vCPUs (AMD EPYC).", "r²SCAN single point with density of states (14 atoms, 54 k-points, 432-point k-mesh for the density of states): 17 s on 16 vCPUs (AMD EPYC).", "r²SCAN+SOC single point with density of states (14 atoms, 54 k-points, 432-point k-mesh for the density of states): 63 s on 16 vCPUs (AMD EPYC).", "Together these used 45 vCPU-minutes."]}}